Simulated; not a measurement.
{"formula": "CuIn2S3Cl", "space_group": "R-3m", "property": "Bader charges", "method": {"name": "r²SCAN, with Bader's analysis of the density", "program": "our DFT code", "known_error": "In our tests on over 100 crystals, our DFT code's and VASP's mean charges of an element differed by 0.01 e in the median, and by about 0.3 e at most, in perchlorates, where our DFT code's match a calculation with all the electrons."}, "notes": ["A Bader charge is not an oxidation state: in a salt it's usually smaller, and in an alloy it also counts how the atoms share the space.", "Our own script averages the atoms' charges, and gives any maximum of the density on a bond between two like atoms of a non-metal or metalloid to those atoms.", "The remaining notes are on the crystal's structure and ground state.", "r²SCAN puts Cu's and Ag's filled d levels too high, so such a compound's gap is typically 0.6 to 1.1 eV too narrow, and can close."], "values": {"mean_charges_e": {"Cu": 0.56, "In": 1.46, "S": -0.93, "Cl": -0.67}, "mean_basin_volumes_Å3": {"Cu": 15.1, "In": 15.1, "S": 26.2, "Cl": 27.9}}, "structure": {"cell": {"a": 7.5, "c": 18.723}, "sites": [["Cu", "6c", 0, 0, 0.418], ["In", "3a", 0, 0, 0], ["In", "9d", 0.5, 0, 0.5], ["S", "18h", 0.1595, 0.8405, 0.0887], ["Cl", "6c", 0, 0, 0.2549]], "relaxed_in": "r²SCAN", "starting_structure": "a calculated one, made by putting other elements into a structure from the Materials Project or the Crystallography Open Database and relaxing it with the learned potential PET-OMat"}, "ground_state": {"method": "r²SCAN", "program": "our DFT code", "energy_above_hull_meV_per_atom": 16, "magnetic_order": "none"}, "run_times": {"this_property": ["Our DFT code, r²SCAN single point with Bader charges (14 atoms, 5×5×5 k-mesh): 12 s on 4 vCPUs (AMD EPYC)."]}}